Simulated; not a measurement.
{"formula": "La3Gd5O12", "space_group": "I2_12_12_1", "property": "band gap and magnetic moments under pressure", "method": {"name": "r²SCAN, from cells of slightly less and more volume with the shape and atoms relaxed, at 0 K", "program": "dft", "known_error": "In our tests of r²SCAN on nine mostly stiff crystals without moments, the gap's dE/d ln V was on average 1.0 eV from the measured one and its dE/dP 7 meV per GPa, though a soft crystal's error per GPa can be many times that, and those tests say nothing of a magnet's slopes."}, "notes": ["The remaining notes are on the crystal's structure and ground state.", "The gap in r²SCAN is typically 20 to 30% too narrow, by our tests.", "r²SCAN can choose the wrong magnetic order, or give one to a crystal that really has none."], "caution": "The crystal's structure or ground state is in some doubt; see the notes after the results.", "values": {"gap_slope_with_pressure_meV_per_GPa": 16.3, "gap_slope_with_log_volume_eV": -2.18, "least_direct_gap_slope_with_log_volume_eV": -2.44, "log_moment_slope_with_log_volume": 0.02, "hydrostatic_bulk_modulus_GPa": 134}, "structure": {"cell": {"a": 11.013, "b": 11.004, "c": 11.021}, "sites": [["La", "4a", 0.0259, 0, 0.25], ["La", "8d", 0.2456, 0.248, 0.747], ["Gd", "4a", 0.5291, 0, 0.25], ["Gd", "4b", 0.25, 0.0315, 0], ["Gd", "4b", 0.25, 0.5278, 0], ["Gd", "4c", 0, 0.25, 0.4737], ["Gd", "4c", 0, 0.25, 0.9696], ["O", "8d", 0.1031, 0.355, 0.6204], ["O", "8d", 0.1104, 0.1524, 0.1169], ["O", "8d", 0.1187, 0.1044, 0.8536], ["O", "8d", 0.1246, 0.3897, 0.3583], ["O", "8d", 0.1464, 0.1199, 0.3989], ["O", "8d", 0.1462, 0.3803, 0.8935]], "relaxed_in": "r²SCAN", "starting_structure": "a guess, made by putting other elements into another crystal's structure, and relaxing or resizing it with learned potentials"}, "ground_state": {"method": "r²SCAN", "program": "dft", "energy_above_hull_meV_per_atom": 14, "band_gap_eV": 4.03, "magnetic_order": "ferrimagnetic", "kind_of_order_is_decided_in_this_method": false}, "notes_on_the_results": {"notes": ["With 2% less and more volume (steps of 0.02 in ln V), and the shape and atoms relaxed, in the same magnetic order, the pressure changes by +2.79 and −2.56 GPa, which is a bulk modulus of 134 GPa. Each 1% of volume changes a by 0.33%, b by 0.34% and c by 0.33%.", "The r²SCAN gap changes by +42 meV when squeezed and by −45 meV when stretched, so dE/d ln V is −2.18 eV and dE/dP is 16.3 meV per GPa.", "The least direct gap changes by +47 meV when squeezed and by −51 meV when stretched, so its dE/d ln V is −2.44 eV and its dE/dP is 18.3 meV per GPa.", "The integral of the spin density's size, which is 1.77 μB per atom, changes by −0.04% when squeezed and by +0.04% when stretched, so d ln m/d ln V is 0.02. The net moment doesn't change.", "The remaining notes are on the crystal's structure and ground state.", "The magnetic order is undecided, since the lowest states are too close to rank with confidence.", "The gap depends on the order: in r²SCAN and on the same k-points, another state, with opposed spins and no net moment, has a gap that is 0.05 eV wider."]}, "run_times": {"this_property": ["r²SCAN relaxation in a fixed cell, 6 runs (40 atoms, 72 k-points, spin-polarised): from 2.4 min (3 steps) to 5.0 min (5 steps) on 16 vCPUs (AMD EPYC), summing to 20 min.", "r²SCAN single point with band energies, 3 runs (40 atoms, 72 k-points, bands at 43 k-points, spin-polarised): 2.7 to 3.4 min each on 16 vCPUs (AMD EPYC), summing to 9.2 min.", "Together these used 7.7 vCPU-hours."]}}